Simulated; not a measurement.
{"formula": "C30H26N12S2", "space_group": "P-1", "property": "effective masses", "method": {"name": "r²SCAN+rVV10 without spin–orbit coupling or phonons, as the bare bands' conductivity masses, averaged over each edge's carriers at 300 K", "program": "The DFT code and BoltzTraP2 26.3.1"}, "notes": ["A carrier's mass is the harmonic mean over directions.", "The distance to the next band is the least at one k-point, among the states within 0.1 eV of the edge.", "A density-of-states mass gives the effective density of states at 300 K, and can lie under the conductivity mass where a band isn't parabolic.", "Values are capped at 50 mₑ. A heavier mass is only rough, and the interpolation's noise can make it far too light.", "Coordinates of k are in the reciprocal axes of the conventional cell."], "caution": "Some of these results are doubtful; see the notes after them.", "structure": {"cell": {"a": 5.96, "b": 8.242, "c": 15.167, "alpha": 87.19, "beta": 80.35, "gamma": 73.19}, "sites": [["C", "2i", -0.0017, 0.2485, 0.28], ["C", "2i", 0.0108, 0.9728, 0.2259], ["C", "2i", 0.0843, 0.1302, 0.5092], ["C", "2i", 0.1017, 0.3949, 0.2764], ["C", "2i", 0.1119, 0.1072, 0.2241], ["C", "2i", 0.1326, 0.8809, 0.4406], ["C", "2i", 0.1751, 0.2698, 0.5186], ["C", "2i", 0.1967, 0.024, 0.7165], ["C", "2i", 0.1987, 0.2222, 0.9466], ["C", "2i", 0.2113, 0.7498, 0.6625], ["C", "2i", 0.2201, 0.4198, 0.1817], ["C", "2i", 0.2741, 0.7537, 0.3776], ["C", "2i", 0.3074, 0.8849, 0.6601], ["C", "2i", 0.336, 0.1015, 0.1651], ["C", "2i", 0.4131, 0.2597, 0.1475], ["H", "2i", 0.0383, 0.4908, 0.6994], ["H", "2i", 0.0967, 0.8674, 0.1805], ["H", "2i", 0.0862, 0.4518, 0.1376], ["H", "2i", 0.2171, 0.4658, 0.9471], ["H", "2i", 0.2336, 0.3723, 0.3216], ["H", "2i", 0.2759, 0.1272, 0.7167], ["H", "2i", 0.2512, 0.9674, 0.9357], ["H", "2i", 0.301, 0.6397, 0.6203], ["H", "2i", 0.2961, 0.5257, 0.1799], ["H", "2i", 0.4714, 0.882, 0.6161], ["H", "2i", 0.4676, 0.3134, 0.89], ["H", "2i", 0.4283, 0.7546, 0.8215], ["H", "2i", 0.469, 0.2703, 0.0754], ["N", "2i", 0.2143, 0.0115, 0.4502], ["N", "2i", 0.25, 0.3826, 0.5248], ["N", "2i", 0.2999, 0.3455, 0.924], ["N", "2i", 0.328, 0.0634, 0.919], ["N", "2i", 0.3929, 0.652, 0.3268], ["N", "2i", 0.4592, 0.9541, 0.1336], ["S", "2i", 0.0775, 0.7443, 0.9941]], "relaxed_in": "r²SCAN+rVV10", "starting_structure": "a measured one from the Crystallography Open Database"}, "values": {"electron_mass_mₑ": "over 50", "electron_masses_by_direction_mₑ": {"at 3° from the normal to the ac plane": 35, "at 9° from a": "over 50", "along c": "over 50"}, "electron_density_of_states_mass_mₑ": 15, "effective_density_of_conduction_states_at_300_K_per_cm3": 1.4e+21, "conduction_bottom_at": "near k = (0.19, −0.15, 0.19)", "distance_to_the_next_conduction_band_eV": 0.07, "hole_mass_mₑ": 7.7, "hole_masses_by_direction_mₑ": {"at 10° from a": 3.1, "at 2° from c": 22, "at 2° from the normal to the ac plane": "over 50"}, "hole_density_of_states_mass_mₑ": 6.7, "effective_density_of_valence_states_at_300_K_per_cm3": 4.3e+20, "valence_top_at": "zone-boundary point k = (0, 0.5, 0.5)", "distance_to_the_next_valence_band_eV": 0.03}, "ground_state": {"method": "r²SCAN+rVV10", "program": "dft", "energy_above_hull_meV_per_atom": 260, "magnetic_order": "none"}, "notes_on_the_results": {"notes": ["Electrons, whose edge lies at a point near k = (0.19, −0.15, 0.19): 35.3 mₑ at 3° from the normal to the ac plane, 73 at 9° from a and 190 along c, with a harmonic mean of 63. Their density-of-states mass, with all bands and valleys, is 14.8 mₑ. At the edge's own wavevector, the next band lies 0.18 eV higher. Among the states within 0.1 eV of the edge, that vertical distance falls to about 0.07 eV.", "Holes, whose edge lies at the zone-boundary point k = (0, 0.5, 0.5): 3.07 mₑ at 10° from a, 22.3 at 2° from c and 53 at 2° from the normal to the ac plane, with a harmonic mean of 7.71. Their density-of-states mass, with all bands and valleys, is 6.66 mₑ. At the edge's own wavevector, the next band lies 0.12 eV lower. Among the states within 0.1 eV of the edge, that vertical distance falls to about 0.03 eV.", "The gap of these bands, 0.53 eV, is well under HSE06's with spin–orbit coupling, 1.16, so their edges may be other states than the real ones, or have other shapes.", "The remaining notes are on the crystal's structure and ground state.", "In our tests on crystals of molecules, so narrow a gap in r²SCAN+rVV10 was typically 25 to 40% narrower than HSE06's, which may itself be too narrow."], "on_the_method": {"known_error": "We have no test on crystals of molecules or on bands as narrow as its electrons' and holes', whose masses depend strongly on the functional, and whose real carriers often hop as small polarons."}}, "run_times": {"this_property": ["r²SCAN+rVV10 single point with band energies, 6 runs (70 atoms, 40 k-points): from 21 s (bands at 42 k-points) to 2.1 min (bands at 320 k-points) on 16 vCPUs, summing to 6.4 min.", "BoltzTraP2, band interpolation and Boltzmann transport (70 atoms, 5 bands, 430 irreducible k-points): 5 s on 4 vCPUs (AMD EPYC).", "Together these used 1.7 vCPU-hours."]}}